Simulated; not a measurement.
{"material": "amorphous Ta₀.₈Dy₀.₂O₂.₃ on 4H-SiC", "family": "amorphous insulators on GaN and silicon carbide", "design": {"channel": "4H-SiC", "host": "Ta", "guest": "Dy", "share": 0.2, "nitrogen": 0}, "what": "one periodic stack of amorphous Ta₀.₈Dy₀.₂O₂.₃ and 4H-SiC(0001), with two interfaces", "formula": "Dy6Ta24C120H24O81Si120", "method": "Quenched from the melt with the learned potential PET-MAD, and partly relaxed in r²SCAN (our DFT code) with the channel's inner planes held. The barriers use this stack's line-up, HSE06 edges for the channel, and dielectric-dependent PBE0 edges for the vibrating glass. The channel is two mirrored halves, whose backs are capped with hydrogen and face each other across a gap.", "check_against_measurements": {"summary": "Barriers for holes were compared with 18 photoemission values from three groups, mostly of simple oxides on GaN. A change of insulator within one group's values was 0.63 eV off, against 1.03 eV for predicting no change, but among the metal oxides alone it was hardly better than predicting no change. Barriers for electrons failed the same check (1.6 eV off, no better than no change), and oxynitrides, the interface's own dipole and the other properties are unchecked.", "properties": {"barrier for holes": {"bar": "missed, with an error in a change of 0.63 eV, where 0.5 was allowed and predicting no change gives 1.03", "least_change_taken_as_resolved": "0.65 eV"}}, "failed": {"barrier for electrons": "an error in a change of 1.63 eV, against a bar of 0.50 and 1.60 for predicting no change"}}, "known_limit": "Against 12 measured cases on GaN and SiC, ten of this method's conduction edges were within about 0.8 eV, as often high as low. MgO's was about 3 eV too low, and that of an oxide of Al and Ti 1.5 eV too high. So a change in the barrier for electrons between insulators was no better than predicting none. Where our DFT code holds a lanthanide's 4f shell in the core, it uses pslibrary's PAW files with an added f projector. That projector was set by agreement with VASP, so a repeat in VASP isn't wholly independent.", "caveats": ["The learned potential treated Dy as Y. DFT has Dy with its 4f shell in the core, so the edges leave out any 4f levels.", "By our own rule, a cell is partly crystallised if its cations' strongest Bragg peak is over half a perfect crystal's. Glassy ones have 0.15 to 0.4 of it, and some lie between.", "The hybrid's gaps of these glasses can miss those of real films by about 2 eV either way. Silica's is 9.9 eV against a measured 8.9 (Afanas'ev and Stesmans, 2000), and MgO's barriers on GaN are 2.3 eV for holes and 0.1 for electrons, against a measured 1.2 and 2.8 (Supardan and colleagues, 2019)."], "quench_ps": 13.8, "partly_crystallised": false, "strongest_bragg_peak_of_the_cations": 0.262, "barriers_ev": {"electrons": 0.129, "holes": 2.358}, "r2scan_gap_at_one_k_point_ev": 2.318, "largest_force_left_ev_angstrom": 0.125, "structure_from_learned_potential": {"lattice_angstrom": [[9.228, 5.328, 0.0], [-9.228, 5.328, 0.0], [0.0, 0.0, 46.824]], "sites_fractional": [["Si", 0.9988, 0.5034, 0.5855], ["Si", 0.1666, 0.8407, 0.587], ["Si", 0.0002, 0.0044, 0.5857], ["Si", 0.1648, 0.3377, 0.5852], ["Si", 0.3288, 0.6678, 0.5866], ["Si", 0.3308, 0.1702, 0.5859], ["Si", 0.4961, 0.5038, 0.5839], ["Si", 0.665, 0.8378, 0.5846], ["Si", 0.4997, 0.0021, 0.5856], ["Si", 0.6654, 0.3415, 0.5866], ["Si", 0.8325, 0.67, 0.5854], ["Si", 0.8357, 0.1725, 0.5837], ["C", 0.1652, 0.6723, 0.5728], ["C", 0.3341, 0.0042, 0.5726], ["C", 0.1654, 0.1704, 0.572], ["C", 0.3313, 0.5037, 0.5716], ["C", 0.4966, 0.8342, 0.5722], ["C", 0.4976, 0.3363, 0.5722], ["C", 0.6658, 0.6704, 0.5719], ["C", 0.8336, 0.0034, 0.5716], ["C", 0.6661, 0.1723, 0.5728], ["C", 0.8325, 0.5036, 0.5722], ["C", 0.9988, 0.8365, 0.5726], ["C", 0.9996, 0.3378, 0.5711], ["Si", 0.1665, 0.6681, 0.5322], ["Si", 0.3334, 0.0004, 0.532], ["Si", 0.1664, 0.1673, 0.5317], ["Si", 0.3328, 0.5007, 0.5315], ["Si", 0.4988, 0.833, 0.5318], ["Si", 0.4993, 0.3333, 0.5317], ["Si", 0.6667, 0.6675, 0.5315], ["Si", 0.8338, 0.0005, 0.5314], ["Si", 0.6663, 0.168, 0.5319], ["Si", 0.8333, 0.5005, 0.5318], ["Si", 0.9999, 0.8336, 0.5319], ["Si", 1.0, 0.3341, 0.5313], ["C", 0.1667, 0.5, 0.5182], ["C", 0.3333, 0.8333, 0.5182], ["C", 0.1667, 1.0, 0.5182], ["C", 0.3333, 0.3333, 0.5182], ["C", 0.5, 0.6667, 0.5182], ["C", 0.5, 0.1667, 0.5182], ["C", 0.6667, 0.5, 0.5182], ["C", 0.8333, 0.8333, 0.5182], ["C", 0.6667, 1.0, 0.5182], ["C", 0.8333, 0.3333, 0.5182], ["C", 0.0, 0.6667, 0.5182], ["C", 0.0, 0.1667, 0.5182], ["Si", 0.1667, 0.5, 0.4777], ["Si", 0.3333, 0.8333, 0.4777], ["Si", 0.1667, 1.0, 0.4777], ["Si", 0.3333, 0.3333, 0.4777], ["Si", 0.5, 0.6667, 0.4777], ["Si", 0.5, 0.1667, 0.4777], ["Si", 0.6667, 0.5, 0.4777], ["Si", 0.8333, 0.8333, 0.4777], ["Si", 0.6667, 1.0, 0.4777], ["Si", 0.8333, 0.3333, 0.4777], ["Si", 0.0, 0.6667, 0.4777], ["Si", 0.0, 0.1667, 0.4777], ["C", 0.1667, 0.6667, 0.4642], ["C", 0.3333, 0.0, 0.4642], ["C", 0.1667, 0.1667, 0.4642], ["C", 0.3333, 0.5, 0.4642], ["C", 0.5, 0.8333, 0.4642], ["C", 0.5, 0.3333, 0.4642], ["C", 0.6667, 0.6667, 0.4642], ["C", 0.8333, 0.0, 0.4642], ["C", 0.6667, 0.1667, 0.4642], ["C", 0.8333, 0.5, 0.4642], ["C", 0.0, 0.8333, 0.4642], ["C", 0.0, 0.3333, 0.4642], ["Si", 0.1667, 0.6667, 0.4239], ["Si", 0.3333, 0.0, 0.4239], ["Si", 0.1667, 0.1667, 0.4239], ["Si", 0.3333, 0.5, 0.4239], ["Si", 0.5, 0.8333, 0.4239], ["Si", 0.5, 0.3333, 0.4239], ["Si", 0.6667, 0.6667, 0.4239], ["Si", 0.8333, 0.0, 0.4239], ["Si", 0.6667, 0.1667, 0.4239], ["Si", 0.8333, 0.5, 0.4239], ["Si", 0.0, 0.8333, 0.4239], ["Si", 0.0, 0.3333, 0.4239], ["C", 1.0, 0.5, 0.4106], ["C", 0.1667, 0.8333, 0.4106], ["C", 0.0, 0.0, 0.4106], ["C", 0.1667, 0.3333, 0.4106], ["C", 0.3333, 0.6667, 0.4106], ["C", 0.3333, 0.1667, 0.4106], ["C", 0.5, 0.5, 0.4106], ["C", 0.6667, 0.8333, 0.4106], ["C", 0.5, 1.0, 0.4106], ["C", 0.6667, 0.3333, 0.4106], ["C", 0.8333, 0.6667, 0.4106], ["C", 0.8333, 0.1667, 0.4106], ["Si", 1.0, 0.5, 0.3702], ["Si", 0.1667, 0.8333, 0.3702], ["Si", 0.0, 0.0, 0.3702], ["Si", 0.1667, 0.3333, 0.3702], ["Si", 0.3333, 0.6667, 0.3702], ["Si", 0.3333, 0.1667, 0.3702], ["Si", 0.5, 0.5, 0.3702], ["Si", 0.6667, 0.8333, 0.3702], ["Si", 0.5, 1.0, 0.3702], ["Si", 0.6667, 0.3333, 0.3702], ["Si", 0.8333, 0.6667, 0.3702], ["Si", 0.8333, 0.1667, 0.3702], ["C", 0.1667, 0.6667, 0.3567], ["C", 0.3333, 0.0, 0.3567], ["C", 0.1667, 0.1667, 0.3567], ["C", 0.3333, 0.5, 0.3567], ["C", 0.5, 0.8333, 0.3567], ["C", 0.5, 0.3333, 0.3567], ["C", 0.6667, 0.6667, 0.3567], ["C", 0.8333, 0.0, 0.3567], ["C", 0.6667, 0.1667, 0.3567], ["C", 0.8333, 0.5, 0.3567], ["C", 0.0, 0.8333, 0.3567], ["C", 0.0, 0.3333, 0.3567], ["H", 0.1667, 0.6667, 0.3338], ["H", 0.3333, 0.0, 0.3338], ["H", 0.1667, 0.1667, 0.3338], ["H", 0.3333, 0.5, 0.3338], ["H", 0.5, 0.8333, 0.3338], ["H", 0.5, 0.3333, 0.3338], ["H", 0.6667, 0.6667, 0.3338], ["H", 0.8333, 0.0, 0.3338], ["H", 0.6667, 0.1667, 0.3338], ["H", 0.8333, 0.5, 0.3338], ["H", 0.0, 0.8333, 0.3338], ["H", 0.0, 0.3333, 0.3338], ["Si", 0.9983, 0.5032, 0.0006], ["Si", 0.1676, 0.8372, 0.0007], ["Si", 0.9999, 0.0027, 0.9989], ["Si", 0.1685, 0.334, 0.9991], ["Si", 0.3363, 0.671, 0.9993], ["Si", 0.3331, 0.1679, 0.0019], ["Si", 0.4994, 0.5013, 0.9994], ["Si", 0.669, 0.8382, 0.9994], ["Si", 0.4991, 0.0011, 0.0004], ["Si", 0.6676, 0.3345, 0.0006], ["Si", 0.8347, 0.6688, 0.9994], ["Si", 0.8342, 0.1687, 0.9987], ["C", 0.1679, 0.6688, 0.0131], ["C", 0.3335, 0.002, 0.0144], ["C", 0.1662, 0.1685, 0.0137], ["C", 0.3337, 0.5025, 0.0128], ["C", 0.5008, 0.8351, 0.0136], ["C", 0.5016, 0.3363, 0.0135], ["C", 0.667, 0.6681, 0.0124], ["C", 0.8341, 0.0028, 0.0135], ["C", 0.6668, 0.168, 0.013], ["C", 0.8327, 0.502, 0.014], ["C", 0.9998, 0.8351, 0.0129], ["C", 0.0021, 0.3364, 0.0125], ["Si", 0.1671, 0.6669, 0.0536], ["Si", 0.3333, 0.0002, 0.0542], ["Si", 0.1659, 0.1669, 0.0538], ["Si", 0.3334, 0.5006, 0.0534], ["Si", 0.5003, 0.8335, 0.0536], ["Si", 0.5006, 0.3343, 0.0539], ["Si", 0.6668, 0.6669, 0.0532], ["Si", 0.8334, 0.0005, 0.0534], ["Si", 0.6668, 0.1666, 0.0535], ["Si", 0.8331, 0.5004, 0.054], ["Si", 0.9996, 0.8336, 0.0534], ["Si", 0.0005, 0.3336, 0.0533], ["C", 0.1667, 0.5, 0.0671], ["C", 0.3333, 0.8333, 0.0671], ["C", 0.1667, 1.0, 0.0671], ["C", 0.3333, 0.3333, 0.0671], ["C", 0.5, 0.6667, 0.0671], ["C", 0.5, 0.1667, 0.0671], ["C", 0.6667, 0.5, 0.0671], ["C", 0.8333, 0.8333, 0.0671], ["C", 0.6667, 1.0, 0.0671], ["C", 0.8333, 0.3333, 0.0671], ["C", 0.0, 0.6667, 0.0671], ["C", 0.0, 0.1667, 0.0671], ["Si", 0.1667, 0.5, 0.1075], ["Si", 0.3333, 0.8333, 0.1075], ["Si", 0.1667, 1.0, 0.1075], ["Si", 0.3333, 0.3333, 0.1075], ["Si", 0.5, 0.6667, 0.1075], ["Si", 0.5, 0.1667, 0.1075], ["Si", 0.6667, 0.5, 0.1075], ["Si", 0.8333, 0.8333, 0.1075], ["Si", 0.6667, 1.0, 0.1075], ["Si", 0.8333, 0.3333, 0.1075], ["Si", 0.0, 0.6667, 0.1075], ["Si", 0.0, 0.1667, 0.1075], ["C", 0.1667, 0.6667, 0.121], ["C", 0.3333, 0.0, 0.121], ["C", 0.1667, 0.1667, 0.121], ["C", 0.3333, 0.5, 0.121], ["C", 0.5, 0.8333, 0.121], ["C", 0.5, 0.3333, 0.121], ["C", 0.6667, 0.6667, 0.121], ["C", 0.8333, 0.0, 0.121], ["C", 0.6667, 0.1667, 0.121], ["C", 0.8333, 0.5, 0.121], ["C", 0.0, 0.8333, 0.121], ["C", 0.0, 0.3333, 0.121], ["Si", 0.1667, 0.6667, 0.1613], ["Si", 0.3333, 0.0, 0.1613], ["Si", 0.1667, 0.1667, 0.1613], ["Si", 0.3333, 0.5, 0.1613], ["Si", 0.5, 0.8333, 0.1613], ["Si", 0.5, 0.3333, 0.1613], ["Si", 0.6667, 0.6667, 0.1613], ["Si", 0.8333, 0.0, 0.1613], ["Si", 0.6667, 0.1667, 0.1613], ["Si", 0.8333, 0.5, 0.1613], ["Si", 0.0, 0.8333, 0.1613], ["Si", 0.0, 0.3333, 0.1613], ["C", 1.0, 0.5, 0.1746], ["C", 0.1667, 0.8333, 0.1746], ["C", 0.0, 0.0, 0.1746], ["C", 0.1667, 0.3333, 0.1746], ["C", 0.3333, 0.6667, 0.1746], ["C", 0.3333, 0.1667, 0.1746], ["C", 0.5, 0.5, 0.1746], ["C", 0.6667, 0.8333, 0.1746], ["C", 0.5, 1.0, 0.1746], ["C", 0.6667, 0.3333, 0.1746], ["C", 0.8333, 0.6667, 0.1746], ["C", 0.8333, 0.1667, 0.1746], ["Si", 1.0, 0.5, 0.2151], ["Si", 0.1667, 0.8333, 0.2151], ["Si", 0.0, 0.0, 0.2151], ["Si", 0.1667, 0.3333, 0.2151], ["Si", 0.3333, 0.6667, 0.2151], ["Si", 0.3333, 0.1667, 0.2151], ["Si", 0.5, 0.5, 0.2151], ["Si", 0.6667, 0.8333, 0.2151], ["Si", 0.5, 1.0, 0.2151], ["Si", 0.6667, 0.3333, 0.2151], ["Si", 0.8333, 0.6667, 0.2151], ["Si", 0.8333, 0.1667, 0.2151], ["C", 0.1667, 0.6667, 0.2286], ["C", 0.3333, 0.0, 0.2286], ["C", 0.1667, 0.1667, 0.2286], ["C", 0.3333, 0.5, 0.2286], ["C", 0.5, 0.8333, 0.2286], ["C", 0.5, 0.3333, 0.2286], ["C", 0.6667, 0.6667, 0.2286], ["C", 0.8333, 0.0, 0.2286], ["C", 0.6667, 0.1667, 0.2286], ["C", 0.8333, 0.5, 0.2286], ["C", 0.0, 0.8333, 0.2286], ["C", 0.0, 0.3333, 0.2286], ["H", 0.1667, 0.6667, 0.2514], ["H", 0.3333, 0.0, 0.2514], ["H", 0.1667, 0.1667, 0.2514], ["H", 0.3333, 0.5, 0.2514], ["H", 0.5, 0.8333, 0.2514], ["H", 0.5, 0.3333, 0.2514], ["H", 0.6667, 0.6667, 0.2514], ["H", 0.8333, 0.0, 0.2514], ["H", 0.6667, 0.1667, 0.2514], ["H", 0.8333, 0.5, 0.2514], ["H", 0.0, 0.8333, 0.2514], ["H", 0.0, 0.3333, 0.2514], ["O", 0.0176, 0.3334, 0.6698], ["O", 0.8386, 0.173, 0.9645], ["Ta", 0.1542, 0.3107, 0.6921], ["O", 0.9001, 0.4348, 0.9148], ["Ta", 0.5236, 0.195, 0.6834], ["O", 0.5877, 0.5033, 0.7536], ["Ta", 0.3292, 0.4734, 0.8683], ["O", 0.9995, 0.0066, 0.9647], ["O", 0.8472, 0.8691, 0.7888], ["Dy", 0.1038, 0.4511, 0.9302], ["Ta", 0.8381, 0.7525, 0.8886], ["Ta", 0.1515, 0.4948, 0.645], ["O", 0.7242, 0.0931, 0.7678], ["O", 0.3157, 0.1625, 0.6208], ["O", 0.0253, 0.6474, 0.8406], ["O", 0.6732, 0.6639, 0.6715], ["O", 0.4196, 0.8822, 0.858], ["Dy", 0.9853, 0.8207, 0.8196], ["O", 0.6485, 0.1455, 0.6675], ["O", 0.3372, 0.1808, 0.9672], ["O", 0.9844, 0.5075, 0.9654], ["O", 0.5619, 0.1976, 0.8816], ["O", 0.2876, 0.474, 0.6719], ["O", 0.339, 0.9647, 0.9073], ["Ta", 0.4231, 0.507, 0.7456], ["O", 0.2551, 0.4285, 0.7732], ["O", 0.0516, 0.8608, 0.6735], ["O", 0.4789, 0.6835, 0.7731], ["O", 0.0151, 0.0097, 0.6208], ["O", 0.3777, 0.2955, 0.8651], ["O", 0.1705, 0.9746, 0.8501], ["O", 0.1681, 0.8686, 0.6215], ["O", 0.1936, 0.6835, 0.9198], ["O", 0.0693, 0.8128, 0.7747], ["Dy", 0.5304, 0.6794, 0.9323], ["O", 0.5775, 0.9157, 0.7173], ["O", 0.8874, 0.0816, 0.833], ["Dy", 0.8186, 0.6752, 0.7563], ["O", 0.5028, 0.5112, 0.6197], ["O", 0.8356, 0.1637, 0.6194], ["O", 0.3144, 0.4531, 0.9144], ["O", 0.4794, 0.9883, 0.9659], ["O", 0.9855, 0.2402, 0.9073], ["O", 0.31, 0.3495, 0.7213], ["Ta", 0.5717, 0.0374, 0.7431], ["O", 0.5171, 0.9992, 0.6207], ["O", 0.0053, 0.4977, 0.6201], ["Ta", 0.5752, 0.3858, 0.8795], ["O", 0.0235, 0.8003, 0.8968], ["O", 0.3426, 0.6816, 0.9636], ["O", 0.6678, 0.8578, 0.6195], ["O", 0.8358, 0.5905, 0.7998], ["O", 0.5809, 0.384, 0.674], ["O", 0.9406, 0.3989, 0.795], ["O", 0.5015, 0.8639, 0.917], ["O", 0.8374, 0.6552, 0.9641], ["O", 0.4859, 0.4932, 0.9639], ["Ta", 0.6507, 0.526, 0.6425], ["O", 0.6149, 0.9103, 0.8121], ["O", 0.1831, 0.8429, 0.966], ["Ta", 0.0637, 0.3706, 0.7656], ["O", 0.9221, 0.6349, 0.7192], ["O", 0.556, 0.1856, 0.7233], ["Ta", 0.5234, 0.0029, 0.887], ["O", 0.6806, 0.3439, 0.965], ["Ta", 0.081, 0.7362, 0.6962], ["Ta", 0.3259, 0.8508, 0.9404], ["O", 0.0437, 0.3159, 0.7273], ["Dy", 0.8632, 0.0317, 0.9355], ["Ta", 0.8173, 0.0221, 0.7966], ["O", 0.1241, 0.5789, 0.7548], ["O", 0.9693, 0.0179, 0.8814], ["Ta", 0.3365, 0.306, 0.9388], ["O", 0.2742, 0.7422, 0.8015], ["O", 0.3419, 0.0641, 0.672], ["Ta", 0.4439, 0.7349, 0.8079], ["O", 0.7248, 0.0612, 0.8831], ["O", 0.4106, 0.9444, 0.7657], ["O", 0.2192, 0.1499, 0.9132], ["O", 0.7474, 0.5552, 0.9048], ["O", 0.2215, 0.5604, 0.8745], ["O", 0.8156, 0.6588, 0.6208], ["O", 0.5305, 0.5565, 0.8806], ["Ta", 0.8151, 0.4919, 0.9411], ["O", 0.1605, 0.3528, 0.6194], ["O", 0.5059, 0.3455, 0.9198], ["Ta", 0.6853, 0.0215, 0.6407], ["Ta", 0.6561, 0.7876, 0.6992], ["O", 0.8986, 0.3388, 0.8528], ["Ta", 0.1691, 0.1133, 0.8742], ["Ta", 0.8775, 0.477, 0.8249], ["O", 0.1836, 0.3364, 0.9637], ["Ta", 0.9168, 0.1917, 0.8692], ["O", 0.8153, 0.7573, 0.8501], ["O", 0.1418, 0.1501, 0.6735], ["O", 0.3089, 0.6488, 0.6212], ["O", 0.6613, 0.3684, 0.6212], ["O", 0.67, 0.8397, 0.9648], ["O", 0.7329, 0.9484, 0.6731], ["Dy", 0.1859, 0.756, 0.8759], ["O", 0.144, 0.2763, 0.8601], ["O", 0.4777, 0.6424, 0.7158], ["O", 0.1292, 0.6279, 0.6729], ["O", 0.7043, 0.4318, 0.848], ["Ta", 0.2099, 0.7734, 0.7633], ["O", 0.9886, 0.1784, 0.7803], ["O", 0.7873, 0.8181, 0.7262], ["Ta", 0.1634, 0.0198, 0.6457], ["O", 0.2306, 0.8357, 0.7233], ["O", 0.4033, 0.5792, 0.8327], ["O", 0.7429, 0.8193, 0.9124]]}, "structure_after_r2scan": {"lattice_angstrom": [[9.228, 5.328, 0.0], [-9.228, 5.328, 0.0], [0.0, 0.0, 46.824]], "sites_fractional": [["Si", 0.9991, 0.5, 0.5854], ["Si", 0.1669, 0.8369, 0.5865], ["Si", 0.0007, 0.0012, 0.5856], ["Si", 0.1652, 0.3342, 0.5848], ["Si", 0.3291, 0.6644, 0.5865], ["Si", 0.3313, 0.167, 0.5856], ["Si", 0.4968, 0.5005, 0.5839], ["Si", 0.6651, 0.8344, 0.5843], ["Si", 0.5002, 0.9989, 0.5854], ["Si", 0.6656, 0.3375, 0.586], ["Si", 0.8322, 0.6665, 0.5853], ["Si", 0.8353, 0.1686, 0.5839], ["C", 0.1655, 0.6692, 0.5728], ["C", 0.3347, 0.0014, 0.5725], ["C", 0.1657, 0.1675, 0.5719], ["C", 0.332, 0.5008, 0.5716], ["C", 0.4965, 0.8311, 0.5721], ["C", 0.4978, 0.3334, 0.572], ["C", 0.666, 0.6676, 0.5719], ["C", 0.8342, 0.0006, 0.5717], ["C", 0.6665, 0.1693, 0.5727], ["C", 0.8332, 0.5009, 0.5721], ["C", 0.9986, 0.8333, 0.5726], ["C", 0.9993, 0.3343, 0.5712], ["Si", 0.1666, 0.6675, 0.5321], ["Si", 0.3336, 0.9999, 0.5319], ["Si", 0.1664, 0.1668, 0.5316], ["Si", 0.3331, 0.5002, 0.5315], ["Si", 0.4986, 0.8323, 0.5317], ["Si", 0.4993, 0.3328, 0.5316], ["Si", 0.6667, 0.667, 0.5315], ["Si", 0.834, 0.0001, 0.5314], ["Si", 0.6665, 0.1675, 0.5318], ["Si", 0.8335, 0.5001, 0.5317], ["Si", 0.9997, 0.833, 0.5319], ["Si", 0.9997, 0.3334, 0.5313], ["C", 0.1667, 0.5, 0.5182], ["C", 0.3333, 0.8333, 0.5182], ["C", 0.1667, 1.0, 0.5182], ["C", 0.3333, 0.3333, 0.5182], ["C", 0.5, 0.6667, 0.5182], ["C", 0.5, 0.1667, 0.5182], ["C", 0.6667, 0.5, 0.5182], ["C", 0.8333, 0.8333, 0.5182], ["C", 0.6667, 1.0, 0.5182], ["C", 0.8333, 0.3333, 0.5182], ["C", 0.0, 0.6667, 0.5182], ["C", 0.0, 0.1667, 0.5182], ["Si", 0.1667, 0.5, 0.4777], ["Si", 0.3333, 0.8333, 0.4777], ["Si", 0.1667, 1.0, 0.4777], ["Si", 0.3333, 0.3333, 0.4777], ["Si", 0.5, 0.6667, 0.4777], ["Si", 0.5, 0.1667, 0.4777], ["Si", 0.6667, 0.5, 0.4777], ["Si", 0.8333, 0.8333, 0.4777], ["Si", 0.6667, 1.0, 0.4777], ["Si", 0.8333, 0.3333, 0.4777], ["Si", 0.0, 0.6667, 0.4777], ["Si", 0.0, 0.1667, 0.4777], ["C", 0.1667, 0.6667, 0.4642], ["C", 0.3333, 0.0, 0.4642], ["C", 0.1667, 0.1667, 0.4642], ["C", 0.3333, 0.5, 0.4642], ["C", 0.5, 0.8333, 0.4642], ["C", 0.5, 0.3333, 0.4642], ["C", 0.6667, 0.6667, 0.4642], ["C", 0.8333, 0.0, 0.4642], ["C", 0.6667, 0.1667, 0.4642], ["C", 0.8333, 0.5, 0.4642], ["C", 0.0, 0.8333, 0.4642], ["C", 0.0, 0.3333, 0.4642], ["Si", 0.1667, 0.6667, 0.4239], ["Si", 0.3333, 0.0, 0.4239], ["Si", 0.1667, 0.1667, 0.4239], ["Si", 0.3333, 0.5, 0.4239], ["Si", 0.5, 0.8333, 0.4239], ["Si", 0.5, 0.3333, 0.4239], ["Si", 0.6667, 0.6667, 0.4239], ["Si", 0.8333, 0.0, 0.4239], ["Si", 0.6667, 0.1667, 0.4239], ["Si", 0.8333, 0.5, 0.4239], ["Si", 0.0, 0.8333, 0.4239], ["Si", 0.0, 0.3333, 0.4239], ["C", 1.0, 0.5, 0.4106], ["C", 0.1667, 0.8333, 0.4106], ["C", 0.0, 0.0, 0.4106], ["C", 0.1667, 0.3333, 0.4106], ["C", 0.3333, 0.6667, 0.4106], ["C", 0.3333, 0.1667, 0.4106], ["C", 0.5, 0.5, 0.4106], ["C", 0.6667, 0.8333, 0.4106], ["C", 0.5, 1.0, 0.4106], ["C", 0.6667, 0.3333, 0.4106], ["C", 0.8333, 0.6667, 0.4106], ["C", 0.8333, 0.1667, 0.4106], ["Si", 1.0, 0.5, 0.3702], ["Si", 0.1667, 0.8333, 0.3702], ["Si", 0.0, 0.0, 0.3702], ["Si", 0.1667, 0.3333, 0.3702], ["Si", 0.3333, 0.6667, 0.3702], ["Si", 0.3333, 0.1667, 0.3702], ["Si", 0.5, 0.5, 0.3702], ["Si", 0.6667, 0.8333, 0.3702], ["Si", 0.5, 1.0, 0.3702], ["Si", 0.6667, 0.3333, 0.3702], ["Si", 0.8333, 0.6667, 0.3702], ["Si", 0.8333, 0.1667, 0.3702], ["C", 0.1667, 0.6667, 0.3567], ["C", 0.3333, 0.0, 0.3567], ["C", 0.1667, 0.1667, 0.3567], ["C", 0.3333, 0.5, 0.3567], ["C", 0.5, 0.8333, 0.3567], ["C", 0.5, 0.3333, 0.3567], ["C", 0.6667, 0.6667, 0.3567], ["C", 0.8333, 0.0, 0.3567], ["C", 0.6667, 0.1667, 0.3567], ["C", 0.8333, 0.5, 0.3567], ["C", 0.0, 0.8333, 0.3567], ["C", 0.0, 0.3333, 0.3567], ["H", 0.1667, 0.6667, 0.3338], ["H", 0.3333, 0.0, 0.3338], ["H", 0.1667, 0.1667, 0.3338], ["H", 0.3333, 0.5, 0.3338], ["H", 0.5, 0.8333, 0.3338], ["H", 0.5, 0.3333, 0.3338], ["H", 0.6667, 0.6667, 0.3338], ["H", 0.8333, 0.0, 0.3338], ["H", 0.6667, 0.1667, 0.3338], ["H", 0.8333, 0.5, 0.3338], ["H", 0.0, 0.8333, 0.3338], ["H", 0.0, 0.3333, 0.3338], ["Si", 0.999, 0.5001, 0.0005], ["Si", 0.1675, 0.8335, 0.0006], ["Si", 1.0, 0.9991, 0.9991], ["Si", 0.1688, 0.3305, 0.9993], ["Si", 0.3371, 0.6681, 0.9997], ["Si", 0.3331, 0.1642, 0.0025], ["Si", 0.4988, 0.4968, 0.9995], ["Si", 0.6683, 0.8345, 0.9998], ["Si", 0.4985, 0.9975, 0.0001], ["Si", 0.6676, 0.3313, 0.0006], ["Si", 0.8345, 0.6651, 0.9991], ["Si", 0.8349, 0.1662, 0.9985], ["C", 0.1681, 0.666, 0.0129], ["C", 0.3333, 0.9984, 0.0142], ["C", 0.1662, 0.1652, 0.0138], ["C", 0.3339, 0.4994, 0.0127], ["C", 0.5014, 0.833, 0.0137], ["C", 0.5019, 0.3331, 0.0136], ["C", 0.6669, 0.6648, 0.0121], ["C", 0.8341, 0.0002, 0.0133], ["C", 0.6667, 0.1648, 0.0126], ["C", 0.8331, 0.4991, 0.0138], ["C", 0.9998, 0.8317, 0.0126], ["C", 0.0024, 0.3337, 0.0123], ["Si", 0.167, 0.6663, 0.0536], ["Si", 0.3331, 0.9994, 0.0542], ["Si", 0.1658, 0.1663, 0.0538], ["Si", 0.3333, 0.5, 0.0534], ["Si", 0.5004, 0.8333, 0.0537], ["Si", 0.5008, 0.3338, 0.0539], ["Si", 0.6667, 0.6662, 0.0532], ["Si", 0.8333, 0.0001, 0.0534], ["Si", 0.6666, 0.1659, 0.0534], ["Si", 0.8332, 0.4999, 0.0539], ["Si", 0.9996, 0.8329, 0.0534], ["Si", 0.0006, 0.3332, 0.0532], ["C", 0.1667, 0.5, 0.0671], ["C", 0.3333, 0.8333, 0.0671], ["C", 0.1667, 1.0, 0.0671], ["C", 0.3333, 0.3333, 0.0671], ["C", 0.5, 0.6667, 0.0671], ["C", 0.5, 0.1667, 0.0671], ["C", 0.6667, 0.5, 0.0671], ["C", 0.8333, 0.8333, 0.0671], ["C", 0.6667, 1.0, 0.0671], ["C", 0.8333, 0.3333, 0.0671], ["C", 0.0, 0.6667, 0.0671], ["C", 0.0, 0.1667, 0.0671], ["Si", 0.1667, 0.5, 0.1075], ["Si", 0.3333, 0.8333, 0.1075], ["Si", 0.1667, 1.0, 0.1075], ["Si", 0.3333, 0.3333, 0.1075], ["Si", 0.5, 0.6667, 0.1075], ["Si", 0.5, 0.1667, 0.1075], ["Si", 0.6667, 0.5, 0.1075], ["Si", 0.8333, 0.8333, 0.1075], ["Si", 0.6667, 1.0, 0.1075], ["Si", 0.8333, 0.3333, 0.1075], ["Si", 0.0, 0.6667, 0.1075], ["Si", 0.0, 0.1667, 0.1075], ["C", 0.1667, 0.6667, 0.121], ["C", 0.3333, 0.0, 0.121], ["C", 0.1667, 0.1667, 0.121], ["C", 0.3333, 0.5, 0.121], ["C", 0.5, 0.8333, 0.121], ["C", 0.5, 0.3333, 0.121], ["C", 0.6667, 0.6667, 0.121], ["C", 0.8333, 0.0, 0.121], ["C", 0.6667, 0.1667, 0.121], ["C", 0.8333, 0.5, 0.121], ["C", 0.0, 0.8333, 0.121], ["C", 0.0, 0.3333, 0.121], ["Si", 0.1667, 0.6667, 0.1613], ["Si", 0.3333, 0.0, 0.1613], ["Si", 0.1667, 0.1667, 0.1613], ["Si", 0.3333, 0.5, 0.1613], ["Si", 0.5, 0.8333, 0.1613], ["Si", 0.5, 0.3333, 0.1613], ["Si", 0.6667, 0.6667, 0.1613], ["Si", 0.8333, 0.0, 0.1613], ["Si", 0.6667, 0.1667, 0.1613], ["Si", 0.8333, 0.5, 0.1613], ["Si", 0.0, 0.8333, 0.1613], ["Si", 0.0, 0.3333, 0.1613], ["C", 1.0, 0.5, 0.1746], ["C", 0.1667, 0.8333, 0.1746], ["C", 0.0, 0.0, 0.1746], ["C", 0.1667, 0.3333, 0.1746], ["C", 0.3333, 0.6667, 0.1746], ["C", 0.3333, 0.1667, 0.1746], ["C", 0.5, 0.5, 0.1746], ["C", 0.6667, 0.8333, 0.1746], ["C", 0.5, 1.0, 0.1746], ["C", 0.6667, 0.3333, 0.1746], ["C", 0.8333, 0.6667, 0.1746], ["C", 0.8333, 0.1667, 0.1746], ["Si", 1.0, 0.5, 0.2151], ["Si", 0.1667, 0.8333, 0.2151], ["Si", 0.0, 0.0, 0.2151], ["Si", 0.1667, 0.3333, 0.2151], ["Si", 0.3333, 0.6667, 0.2151], ["Si", 0.3333, 0.1667, 0.2151], ["Si", 0.5, 0.5, 0.2151], ["Si", 0.6667, 0.8333, 0.2151], ["Si", 0.5, 1.0, 0.2151], ["Si", 0.6667, 0.3333, 0.2151], ["Si", 0.8333, 0.6667, 0.2151], ["Si", 0.8333, 0.1667, 0.2151], ["C", 0.1667, 0.6667, 0.2286], ["C", 0.3333, 0.0, 0.2286], ["C", 0.1667, 0.1667, 0.2286], ["C", 0.3333, 0.5, 0.2286], ["C", 0.5, 0.8333, 0.2286], ["C", 0.5, 0.3333, 0.2286], ["C", 0.6667, 0.6667, 0.2286], ["C", 0.8333, 0.0, 0.2286], ["C", 0.6667, 0.1667, 0.2286], ["C", 0.8333, 0.5, 0.2286], ["C", 0.0, 0.8333, 0.2286], ["C", 0.0, 0.3333, 0.2286], ["H", 0.1667, 0.6667, 0.2514], ["H", 0.3333, 0.0, 0.2514], ["H", 0.1667, 0.1667, 0.2514], ["H", 0.3333, 0.5, 0.2514], ["H", 0.5, 0.8333, 0.2514], ["H", 0.5, 0.3333, 0.2514], ["H", 0.6667, 0.6667, 0.2514], ["H", 0.8333, 0.0, 0.2514], ["H", 0.6667, 0.1667, 0.2514], ["H", 0.8333, 0.5, 0.2514], ["H", 0.0, 0.8333, 0.2514], ["H", 0.0, 0.3333, 0.2514], ["O", 0.0192, 0.3253, 0.6696], ["O", 0.8425, 0.1703, 0.9641], ["Ta", 0.1566, 0.3028, 0.6918], ["O", 0.8965, 0.4217, 0.9146], ["Ta", 0.5253, 0.1855, 0.6844], ["O", 0.5872, 0.4875, 0.7545], ["Ta", 0.3185, 0.4439, 0.8689], ["O", 0.9983, 1.0, 0.9648], ["O", 0.8448, 0.8416, 0.7881], ["Dy", 0.0939, 0.4287, 0.9301], ["Ta", 0.8419, 0.7437, 0.889], ["Ta", 0.152, 0.4871, 0.6445], ["O", 0.7221, 0.0708, 0.7689], ["O", 0.3167, 0.1577, 0.6205], ["O", 0.0189, 0.6198, 0.8409], ["O", 0.6667, 0.6497, 0.6719], ["O", 0.4147, 0.8504, 0.8569], ["Dy", 0.9834, 0.7943, 0.8196], ["O", 0.6485, 0.1345, 0.6684], ["O", 0.3375, 0.1726, 0.9677], ["O", 0.9852, 0.5014, 0.965], ["O", 0.56, 0.1761, 0.8819], ["O", 0.2889, 0.4685, 0.672], ["O", 0.331, 0.9399, 0.9054], ["Ta", 0.4228, 0.4916, 0.7465], ["O", 0.252, 0.3964, 0.7736], ["O", 0.0588, 0.8565, 0.674], ["O", 0.4641, 0.6589, 0.7757], ["O", 0.0166, 0.0037, 0.6208], ["O", 0.3726, 0.2677, 0.8657], ["O", 0.1663, 0.9457, 0.8512], ["O", 0.1693, 0.8618, 0.6212], ["O", 0.2002, 0.6642, 0.9203], ["O", 0.0654, 0.7863, 0.7746], ["Dy", 0.527, 0.67, 0.9336], ["O", 0.5751, 0.9005, 0.7181], ["O", 0.895, 0.0512, 0.8327], ["Dy", 0.8188, 0.6571, 0.7558], ["O", 0.5037, 0.5039, 0.6197], ["O", 0.833, 0.157, 0.6196], ["O", 0.3122, 0.4382, 0.9142], ["O", 0.4767, 0.9805, 0.9655], ["O", 0.9751, 0.2173, 0.9065], ["O", 0.3131, 0.3393, 0.7209], ["Ta", 0.5701, 0.0209, 0.7441], ["O", 0.5186, 0.995, 0.6206], ["O", 0.0061, 0.4922, 0.6201], ["Ta", 0.5735, 0.3677, 0.88], ["O", 0.0196, 0.7698, 0.8984], ["O", 0.3474, 0.6788, 0.964], ["O", 0.6677, 0.8516, 0.6192], ["O", 0.8326, 0.5644, 0.7993], ["O", 0.5866, 0.3743, 0.6741], ["O", 0.9412, 0.3768, 0.7946], ["O", 0.5054, 0.857, 0.9172], ["O", 0.8357, 0.6489, 0.9637], ["O", 0.4843, 0.4839, 0.9639], ["Ta", 0.651, 0.5157, 0.6422], ["O", 0.6179, 0.888, 0.8132], ["O", 0.1814, 0.8339, 0.9654], ["Ta", 0.0627, 0.3448, 0.766], ["O", 0.9225, 0.6212, 0.7183], ["O", 0.5531, 0.1685, 0.7245], ["Ta", 0.5187, 0.9803, 0.8854], ["O", 0.6793, 0.3387, 0.9648], ["Ta", 0.084, 0.7272, 0.6962], ["Ta", 0.3238, 0.8388, 0.9406], ["O", 0.0422, 0.2969, 0.7274], ["Dy", 0.8547, 0.015, 0.9366], ["Ta", 0.8168, 0.9954, 0.7965], ["O", 0.1342, 0.5583, 0.7551], ["O", 0.9666, 0.9879, 0.883], ["Ta", 0.3357, 0.2952, 0.9395], ["O", 0.2676, 0.7251, 0.8033], ["O", 0.3455, 0.0577, 0.6713], ["Ta", 0.4374, 0.7185, 0.8106], ["O", 0.7176, 0.0309, 0.88], ["O", 0.4101, 0.9207, 0.767], ["O", 0.2162, 0.1349, 0.9145], ["O", 0.7428, 0.541, 0.9047], ["O", 0.2039, 0.5246, 0.875], ["O", 0.814, 0.6525, 0.6208], ["O", 0.5231, 0.5281, 0.8789], ["Ta", 0.8163, 0.4846, 0.9413], ["O", 0.1613, 0.3468, 0.6192], ["O", 0.5026, 0.3281, 0.9198], ["Ta", 0.6838, 0.0129, 0.6407], ["Ta", 0.6542, 0.7742, 0.6997], ["O", 0.8937, 0.3071, 0.8512], ["Ta", 0.1702, 0.0868, 0.8756], ["Ta", 0.8723, 0.4516, 0.8248], ["O", 0.1835, 0.3284, 0.9636], ["Ta", 0.9122, 0.1626, 0.8685], ["O", 0.8142, 0.7316, 0.8505], ["O", 0.1451, 0.1446, 0.6728], ["O", 0.3095, 0.6435, 0.6212], ["O", 0.6611, 0.3607, 0.6207], ["O", 0.6683, 0.8338, 0.9649], ["O", 0.7253, 0.9326, 0.6732], ["Dy", 0.181, 0.7271, 0.8764], ["O", 0.1384, 0.2439, 0.8605], ["O", 0.4764, 0.6295, 0.7173], ["O", 0.1312, 0.6202, 0.6725], ["O", 0.7006, 0.4066, 0.848], ["Ta", 0.2103, 0.7512, 0.7639], ["O", 0.987, 0.1509, 0.7797], ["O", 0.7891, 0.8033, 0.7258], ["Ta", 0.1664, 0.0125, 0.6451], ["O", 0.2317, 0.8179, 0.7239], ["O", 0.3903, 0.5562, 0.8339], ["O", 0.7372, 0.7992, 0.9131]]}, "definitions": "The barrier for holes is the channel's valence edge less the insulator's, and that for electrons is the insulator's conduction edge less the channel's. By our own rule, the glass's valence edge passes over one filled level for every 20 anions, which in oxides usually puts it 0.2 to 0.7 eV under the highest, and with nitrogen can put it further. Its conduction edge passes over up to as many empty levels that are spread over fewer than ten atoms.", "run_times": ["r²SCAN and HSE06 on the channel's crystal in our DFT code (8 atoms): 8 s on 16 vCPUs (Intel Xeon).", "melt, quench and vibrations of the glass with PET-MAD, 6 runs (99 atoms): 904 to 1,791 s each on 4 vCPUs (AMD EPYC, Intel Xeon).", "r²SCAN relaxation of the glass in our DFT code, 6 runs (99 atoms): 197 to 873 s each on 16 vCPUs (Intel Xeon).", "levels of the glass in our DFT code, once with HSE06 and twice with dielectric-dependent PBE0, 6 runs (99 atoms): 336 to 474 s each on 16 vCPUs (Intel Xeon).", "melt and quench of the insulator on the channel with PET-MAD, 10 runs (279 atoms): 509 to 1,966 s each on 16 vCPUs (AMD EPYC, Intel Xeon).", "r²SCAN relaxation of the stack in our DFT code, 10 runs (375 atoms): 226 to 794 s each on 16 vCPUs (Intel Xeon)."]}